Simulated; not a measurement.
{"formula": "Cs3TlTe2O8", "space_group": "P-3m1", "property": "spin–orbit splittings at the band edges", "method": {"name": "r²SCAN with spin–orbit coupling", "program": "dft", "known_error": "In our tests on 11 semiconductors with no atom heavier than tellurium, r²SCAN's split-off energies were typically 5% under the measured ones (in Carrier and Wei, arXiv:cond-mat/0403409), while its gaps are usually too narrow, and its spin splittings have had only one test against measurement (Sakano et al., arXiv:1205.3005)."}, "notes": ["The bands, and so the gap, were made self-consistent with spin–orbit coupling, with no atom moved.", "The crystal has an inversion, which with time reversal keeps every level twofold, so no band's spins are split.", "The remaining notes are on the crystal's structure and ground state.", "The gap in r²SCAN is typically 20 to 30% too narrow, by our tests."], "values": {"r²SCAN_gap_without_the_coupling_eV": 3.12, "r²SCAN_gap_with_the_coupling_eV": 3.07, "valence_top_at": "H", "conduction_bottom_at": "A", "valence_spin_splitting_meV": 0, "valence_spin_splitting_coefficient_α_eV_Å": 0, "conduction_spin_splitting_meV": 0, "conduction_spin_splitting_coefficient_α_eV_Å": 0}, "structure": {"cell": {"a": 6.598, "c": 8.475}, "sites": [["Cs", "1a", 0, 0, 0], ["Cs", "2d", "1/3", "2/3", 0.3393], ["Tl", "1b", 0, 0, 0.5], ["Te", "2d", "1/3", "2/3", 0.7898], ["O", "2d", "1/3", "2/3", 1.0037], ["O", "6i", 0.1844, 0.8156, 0.7097]], "relaxed_in": "r²SCAN", "starting_structure": "a calculated one from the Alexandria database"}, "ground_state": {"method": "r²SCAN", "program": "dft", "energy_above_hull_meV_per_atom": 23, "magnetic_order": "none"}, "notes_on_the_results": {"notes": ["Without the coupling, neither edge is a threefold level that lies clear of the other bands, so no split-off energy is given."]}, "run_times": {"this_property": ["r²SCAN+SOC single point with band energies (14 atoms, 36 k-points, with a search for the band edges over many further k-points): 14 s on 16 vCPUs (Intel Xeon)."]}}